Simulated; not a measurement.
{"formula": "C4H20I8N2O4Sb2", "space_group": "P2_1/c", "property": "refractive index and optical absorption", "method": {"name": "r²SCAN+rVV10 by independent particles, moved to HSE06's gap, without excitons, local fields, phonons or spin–orbit coupling", "program": "dft", "known_error": "In our tests on 54 crystals with direct gaps over 1.2 eV, it missed the refractive index measured below the gap by 3% on average, while Abbe numbers were about a quarter too high, and absorption near the edge was often only half the measured."}, "notes": ["Local fields would lower the index and the absorption most for light polarised perpendicular to its chains.", "The onsets share the error of HSE06's gap. In our tests on 150 semiconductors to which it gave 1 to 4 eV, HSE06 missed the measured gap by 0.3 eV on average, and was up to about 1 eV too narrow in ionic ones.", "The remaining notes are on the crystal's structure and ground state.", "The gap in r²SCAN+rVV10 is typically 20 to 30% too narrow, by our tests.", "With spin–orbit coupling a gap in r²SCAN+rVV10 is usually too narrow, so it needn't be nearer the real one than the gap without."], "caution": "Some of these results are doubtful; see the notes after them.", "values": {"refractive_index_at_long_wavelengths": 2.27, "electronic_permittivity": 5.16, "refractive_index_at_589_nm": 2.54, "refractive_index_at_589_nm_by_polarisation": {"along a": 2.51, "along b": 2.53, "perpendicular to the ab plane": 2.56}, "birefringence_at_long_wavelengths": 0.04, "birefringence_at_589_nm": 0.052, "abbe_number": null, "onset_of_direct_absorption_at_1_per_μm_eV": 2.64, "onset_above_band_gap_eV": 0.04, "onset_of_direct_absorption_at_10_per_μm_eV": 2.83, "direct_absorption_at_589_nm_per_μm": 0, "efficiency_of_an_ideal_solar_cell_0.5_μm_thick_by_direct_absorption_percent": 9.7}, "structure": {"cell": {"a": 7.239, "b": 12.885, "c": 13.917, "beta": 94.2}, "sites": [["N", "4e", 0.0275, 0.0831, 0.0682], ["H", "4e", 0.0247, 0.03, 0.8279], ["H", "4e", 0.0823, 0.1739, 0.9479], ["H", "4e", 0.107, 0.6126, 0.4306], ["H", "4e", 0.1185, 0.1248, 0.1144], ["H", "4e", 0.1725, 0.5535, 0.6063], ["H", "4e", 0.2357, 0.0677, 0.9721], ["H", "4e", 0.3702, 0.2284, 0.1843], ["H", "4e", 0.3831, 0.1172, 0.2234], ["H", "4e", 0.3805, 0.6865, 0.5], ["H", "4e", 0.4323, 0.6284, 0.4105], ["Sb", "4e", 0.2587, 0.519, 0.0894], ["C", "4e", 0.0287, 0.5273, 0.6009], ["C", "4e", 0.0912, 0.0925, 0.969], ["O", "4e", 0.3461, 0.626, 0.4612], ["O", "4e", 0.3569, 0.156, 0.1642], ["I", "4e", 0.0726, 0.6222, 0.9008], ["I", "4e", 0.1215, 0.6811, 0.2039], ["I", "4e", 0.4042, 0.1519, 0.4389], ["I", "4e", 0.4341, 0.0875, 0.7587]], "relaxed_in": "r²SCAN+rVV10", "starting_structure": "a measured one from the Crystallography Open Database"}, "ground_state": {"method": "r²SCAN+rVV10", "program": "dft", "energy_above_hull_meV_per_atom": 46, "magnetic_order": "none"}, "notes_on_the_results": {"notes": ["Every transition is moved up by 0.38 eV, which makes the least direct gap 2.62 eV, as in HSE06. The band gap in HSE06 is 2.60 eV, and without phonons nothing is absorbed between the two.", "The transition across r²SCAN+rVV10's least direct gap, at Γ, is allowed: its Kane energy 2|p|²/m is 1.76 eV, as a mean over polarisations. That is summed over the 2 transitions within about 0.03 eV of the lowest. Another strong transition lies only 0.06 eV higher, and isn't counted.", "The polarisations' onsets lie close together: their spread, from where one reaches 1 per μm to where all do, is 0.07 eV.", "Up to 10 eV, the mean ε₂, smoothed by 0.1 eV, has peaks of 6.9 at 3.3 eV, 7.4 at 4.2 eV and 4.2 at 7.9 eV.", "The mean index rises by 0.3566 from 656 to 486 nm, for an Abbe number of 4.3, which doesn't count, since the crystal absorbs at or near those wavelengths.", "Sunlight (AM1.5G) offers 5.1 mA/cm² above the band gap of 2.60 eV, of which a film 500 nm thick on a mirror, with no reflection at its front, absorbs 4.6. With only the radiative loss of a perfect absorber with that gap, a film's efficiency would be 9.7%.", "Spin–orbit coupling, which is left out, narrows the least direct gap by 0.34 eV, and may move the onsets by as much. A solar cell's efficiency could be far from this one.", "The remaining notes are on the crystal's structure and ground state.", "The ground state's band edges weren't searched for again with spin–orbit coupling, so its gap with that may be too wide."]}, "run_times": {"this_property": ["HSE06 single point with band energies (80 atoms, 4 k-points, bands at 7 k-points): 2.0 min on 32 vCPUs (Intel Xeon).", "r²SCAN+rVV10 single point with independent-particle optics (80 atoms, 16 k-points, 8-point k-mesh for the optics, 498 bands, k·p interpolation between the k-points): 3.0 min on 16 vCPUs (Intel Xeon).", "r²SCAN+rVV10 single point with independent-particle optics (80 atoms, 16 k-points, 1 k-point for the optics, 117 empty bands): 2.1 min on 16 vCPUs (Intel Xeon).", "Together these used 2.4 vCPU-hours."]}}